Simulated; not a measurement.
{"formula": "LiH", "space_group": "Fm-3m", "property": "point defect", "of": {"defect": "Na on Li's site"}, "method": {"name": "r²SCAN supercell at one k-point, searched from several starting structures in PBEsol, corrected for its size, and set against HSE06's band edges", "program": "VASP 6.6.1, with our DFT code for the band edges and the permittivity, and pydefect 0.10.1 for the correction"}, "notes": ["Aligned by the mean electrostatic potential, HSE06's valence-band top lies 0.40 eV below r²SCAN's, and its conduction-band bottom 0.07 eV below r²SCAN's, whose gap is 3.64 eV with the supercell's settings. Unless it is said below, a deep level stays put while those edges move, so its depth changes by that edge's shift.", "An electron that might trap itself beside it wasn't sought. This Na has no valence electron left to give once the defect's charge is 0, so at +2 the further holes are on the host's atoms. Only the nearest neighbours are listed, so longer bonds may be left out. HSE06 often makes so wide a gap too narrow, by a few tenths of an eV or, in the widest, by over 2 eV, so levels may lie further from one edge or both than is given, and one just inside the true gap may be missed. The edges' error also passes into the formation energies of charged states, and of those with a shallow or localised carrier.", "The remaining notes are on the crystal's structure and ground state.", "The gap in r²SCAN is typically 20 to 30% too narrow, by our tests."], "caution": "Some of these results are doubtful; see the notes after them.", "values": {"host_band_gap_eV": 3.97, "stable_charges": [2, 0], "transition_levels": [{"charges": "+2/0", "above_valence_band_eV": 0.96, "below_conduction_band_eV": 3.01}], "formation_energy_with_fermi_level_at_valence_band_top_eV": {"+2": -1.34, "0": 0.58}, "formation_energy_with_fermi_level_in_mid_gap_eV": 0.58, "growth_for_these_energies": {"favours_the_defect": "most", "chemical_potentials_from_elements_at_0_K_eV": {"Na": 0.0, "Li": -0.23}, "in_equilibrium_with": ["H₂ gas at 1000 K and 1 bar", "elemental Na"]}}, "structure": {"cell": {"a": 4.005}, "sites": [["Li", "4a", 0, 0, 0], ["H", "4b", 0.5, 0.5, 0.5]], "relaxed_in": "r²SCAN", "starting_structure": "a measured one, of the deuterated compound, from the Crystallography Open Database"}, "ground_state": {"method": "r²SCAN", "program": "our DFT code", "energy_above_hull_meV_per_atom": 0, "magnetic_order": "none"}, "notes_on_the_results": {"notes": ["Charges from +2 to −2 were calculated, in a supercell of 96 atoms whose images lie 9.8 Å apart. There, at one mean-value k-point, away from Γ, VASP relaxed 16 defect structures with PBEsol, and then, with r²SCAN, the best at each charge that the defect held. A relaxation stops, often at its first step in the second functional, once it is predicted to gain under 4 meV more in the first or 8 meV in the second, and that gain is counted. One that runs out of steps may have up to 50 meV left. The size correction (after Kumagai and Oba) uses a static permittivity of 13.4.", "The level (+2/0) takes more than one electron at once (negative U), and there the charge +1 lies 0.89 eV higher with its hole self-trapped (and its self-interaction taken out).", "At a charge of 0, it has 6 H at 2.13 Å, where Li had 6 H at 2.00 Å. At a charge of +2, it has 5 H at 2.09 to 2.18 Å, where Li had 6 H at 2.00 Å (of which 1 H is now 2.66 Å away), and one H atom has moved 2.8 Å off its site, and two H have formed a bond of 0.78 Å.", "These further numbers aren't settled. The distortion that traps the hole costs 2.94 eV, so that its light would peak at 0.96 eV.", "With the Fermi level at the valence-band top, the formation energy is 0.52 eV at a charge of +1. By these runs that charge is never stable.", "H₂ is taken as no richer than at 1000 K and 1 bar, and all else is at 0 K. With the Fermi level less than 0.67 eV above the valence-band top its energy is below zero, so it would form until it had pushed the Fermi level back.", "The remaining notes are on the crystal's structure and ground state.", "Its volume ends 5% smaller than in the measured structure from which it began, which is beyond the usual error."], "on_the_method": {"known_error": "This sort of defect wasn't checked systematically, but donors' levels deeper than 0.1 eV were 0.4 eV from measured ones on average, and anion vacancies' 0.6 eV; formation energies were 0.5 eV off for Schottky and Frenkel pairs, nearly all in halides, and a like calculation of neutral oxygen vacancies was 0.8 eV off."}}, "run_times": {"this_property": ["Our DFT code, r²SCAN single point (2 atoms, 8×8×8 k-mesh): 3 s on 4 vCPUs (Intel Xeon).", "Our DFT code, HSE06 single point with band energies (2 atoms, 7×7×7 k-mesh, bands at 1 k-point): 3 s on 16 vCPUs (Intel Xeon).", "Our DFT code, r²SCAN single point with band energies (2 atoms, 10×10×10 k-mesh, bands at 4 k-points): 3 s on 4 vCPUs (Intel Xeon).", "Our DFT code, r²SCAN DFPT Γ-point phonons, permittivity and Born charges with their ground state (2 atoms, 8×8×8 k-mesh, 12×12×12 k-mesh for the density and further k-points of its own for the field's response): 8 s on 4 vCPUs (Intel Xeon).", "pydefect, finite-size charge corrections, 20 runs: 2 to 3 s each on 4 vCPUs (Intel Xeon), summing to 42 s.", "Its runs, timed or not, include those on the perfect crystal, and any on an element, but not those behind its hull of competing phases."]}}